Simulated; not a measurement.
{"material": "amorphous SiO₂/largely crystalline HfO₂ with an oxide layer of 75% Gd and 25% Ba", "family": "dipole layers between amorphous silica and largely crystalline hafnia", "design": {"dopant": "Ba", "codopant": "Gd", "share": 75}, "added_cations_1e14_per_cm2": {"Ba": 1.81, "Gd": 5.44}, "method": "Learned potentials made this structure. NEP89 quenched the two films, and PET-MAD relaxed them, and then, with every mass set to 25 u, melted the middle of the stack at 5000 K, held it at 3200 K for 4.5 ps, cooled it to 1400 K in 9 ps and then to 100 K, and relaxed it. r²SCAN in VASP at 420 eV (PAW, Γ point, dipole correction) then relaxed it for up to 12 steps, towards 0.12 eV/Å. Atoms tagged 0 stayed where the potentials put them, and those tagged 2 moved as one body. A threshold shift is the vacuum step of a blank, which is the same stack with a layer of HfO₂, less this stack's. The learned potential is poor for open 4f shells, so it melted Y in place of Gd, and only the DFT relaxation tells the two apart. There Gd is trivalent, with its 4f electrons held in the core, so their levels are left out of the gap. Our DFT code has no PAW file of Eu, Gd or Yb with 4f in the core, so VASP calculated these cells. The undoped ones are our DFT code's.", "check_against_measurements": "This method missed its check: for six elements, differences between mean shifts were 0.32 V off, where 0.25 was allowed and predicting no change gives 0.44. That supports a large change's direction, and not its size. The other quantities are unchecked. No measured shift was compared for Ba. Measured with Gd alone, in other stacks: about −0.35 V from a cap of unknown dose, though +0.11 V without the gate's silicon overlayer (Caraveo-Frescas et al., Applied Physics Letters, 2012).", "limits": "There is no silicon channel, gate metal or fixed charge, and the layer was put at the interface by hand. The potentials have no explicit long-range electrostatics. PET-MAD's energies favour large dipoles more than r²SCAN's do, so it probably exaggerates differences between layers. The slab's free faces can set its gap. The melt's height is fixed by an assumed volume for each oxide, which the added thickness mostly repeats.", "note": "This is one small glass. Its step scatters from glass to glass by 0.6 to 1.2 V, depending on the layer, so only the mean of many is a prediction. A state's shares are of its weight inside VASP's PAW spheres, and another division would give other shares.", "zero_of_the_shifts": "The blank only adds HfO₂ to HfO₂, which should shift nothing, yet its vacuum step lies 0.26 ± 0.05 V from that of the stack with no layer, for an unknown cause. So the zero of these shifts is unsure by about that much, and those from the blank were mostly more negative than the measured ones.", "threshold_shift_of_all_cells_V": {"mean": -0.857, "standard_error": 0.074, "cells": 128, "mean_from_the_stack_with_no_layer": -0.592}, "r2SCAN": {"vacuum_step_hafnia_less_silica_eV": -0.458, "slab_gap_eV": 4.267, "highest_filled_state_shares": {"Si": 0.0, "O": 0.88, "Hf": 0.05, "Gd": 0.06, "Ba": 0.01}, "lowest_empty_state_shares": {"Si": 0.0, "O": 0.14, "Hf": 0.86, "Gd": 0.0, "Ba": 0.0}, "threshold_shift_V": -0.808, "largest_force_left_eV_per_angstrom": 0.309, "dopants": {"Ba": {"effective_coordination_number": 5.97, "oxygen_bond_angstrom": 2.786, "share_of_its_oxygens_on_Si": 0.23, "share_of_its_oxygens_on_Hf": 0.69}, "Gd": {"effective_coordination_number": 4.57, "oxygen_bond_angstrom": 2.231, "share_of_its_oxygens_on_Si": 0.36, "share_of_its_oxygens_on_Hf": 0.55}}, "Si_O_Si_bridges": 43, "oxygens_on_one_Si": 10, "O_O_bonds": 0}, "structure_from_the_learned_potentials": {"cell_angstrom": [10.5, 10.5, 29.0], "elements": "Si O Si O O O O O O Si O O Si O O O Si O O O Si O O O Si O O O O O Si O Si Si Si Si Si Si O O O O O Si Si O O O Si O O Si O Si Si O O Si O Si O O O O Si O O O O O Si O O O O Hf O O O O Hf O O Hf O Hf Hf O O O O O Hf O Hf O Hf O Hf Hf Hf O Hf O Hf O Hf O Hf O O Hf O O Hf O Hf O O O O O O Hf Hf Hf Hf O O O O Hf O O O O O O O O O Hf O O O Gd O O Gd O O O Ba O O Gd O O Gd Ba O Gd Gd", "tags": "1101011001111011100000001111101011110001110010010010100110011011100100011222211212221212111121121112121222112221121122111211122112222222111122121111111111111111111", "positions_angstrom": [[2.768, 4.602, 13.77], [8.115, 3.189, 16.542], [9.562, 9.841, 6.345], [0.207, 6.855, 11.865], [8.583, 8.67, 5.737], [9.623, 2.738, 9.725], [0.508, 1.536, 11.579], [3.155, 3.699, 7.9], [9.185, 4.072, 5.64], [5.729, 7.784, 11.913], [1.576, 0.014, 9.653], [0.481, 9.398, 11.789], [7.608, 8.488, 9.556], [2.905, 9.26, 7.633], [3.738, 9.111, 10.028], [7.27, 2.2, 10.303], [2.373, 9.158, 9.169], [1.441, 1.63, 7.336], [7.373, 2.01, 5.82], [2.531, 6.176, 7.35], [7.741, 3.559, 6.271], [5.068, 5.57, 7.63], [2.299, 7.861, 5.41], [6.284, 1.317, 8.091], [1.374, 0.213, 11.249], [1.61, 2.994, 9.685], [9.164, 8.234, 10.07], [4.289, 7.057, 11.728], [4.759, 7.926, 15.501], [8.574, 0.166, 7.362], [3.752, 9.156, 15.871], [7.752, 3.458, 7.927], [4.237, 10.129, 11.191], [8.149, 3.424, 9.517], [4.093, 5.521, 11.192], [6.439, 0.96, 9.655], [7.122, 0.737, 6.835], [2.515, 6.272, 5.733], [0.587, 4.054, 7.356], [5.048, 0.846, 10.474], [3.556, 10.439, 14.924], [3.392, 5.624, 9.722], [2.121, 0.061, 5.432], [1.067, 1.28, 5.767], [0.137, 5.433, 12.738], [4.037, 5.784, 5.256], [10.129, 0.573, 5.433], [1.305, 8.002, 9.659], [3.575, 5.255, 8.184], [0.416, 9.106, 6.857], [0.284, 4.186, 11.706], [7.108, 8.424, 6.436], [1.316, 5.483, 13.892], [5.492, 5.781, 6.07], [1.964, 9.177, 6.307], [6.543, 7.72, 10.466], [4.381, 9.647, 17.314], [1.657, 3.068, 8.072], [7.347, 8.009, 7.996], [0.38, 2.943, 10.711], [8.132, 4.746, 10.359], [6.373, 9.893, 6.277], [5.297, 9.379, 12.161], [5.453, 4.743, 11.169], [0.118, 8.06, 10.784], [0.985, 2.749, 5.058], [1.237, 5.369, 5.184], [7.32, 10.093, 9.836], [6.233, 7.219, 5.804], [6.572, 4.59, 5.744], [0.334, 4.105, 5.755], [9.238, 5.392, 13.52], [9.61, 2.394, 13.982], [2.302, 8.156, 22.122], [0.54, 3.223, 23.937], [4.051, 7.043, 22.408], [5.797, 5.636, 21.923], [2.283, 1.343, 18.191], [3.996, 1.672, 20.224], [7.556, 0.416, 23.874], [5.798, 0.481, 19.811], [4.047, 3.227, 23.935], [0.546, 0.414, 23.879], [4.045, 1.792, 22.41], [4.179, 4.431, 20.011], [0.551, 7.04, 22.415], [5.734, 5.712, 19.592], [7.543, 3.226, 23.933], [5.862, 1.919, 18.314], [5.513, 7.118, 18.07], [7.586, 1.591, 20.287], [9.2, 1.26, 18.097], [9.294, 4.376, 23.51], [9.723, 9.023, 18.676], [3.982, 3.008, 18.443], [2.29, 0.379, 21.925], [9.075, 10.484, 19.702], [1.968, 9.02, 19.013], [7.758, 2.807, 18.482], [2.293, 4.375, 23.51], [2.43, 0.236, 19.832], [5.795, 2.907, 22.115], [9.358, 1.56, 15.675], [4.044, 5.667, 23.876], [0.541, 1.789, 22.408], [4.058, 8.475, 23.937], [9.107, 5.62, 19.738], [0.532, 6.449, 20.141], [5.796, 4.377, 23.504], [7.551, 8.476, 23.935], [5.802, 8.159, 22.113], [3.837, 8.212, 18.657], [7.807, 0.541, 14.854], [9.294, 5.636, 21.929], [2.431, 5.544, 19.832], [1.983, 3.859, 18.868], [9.304, 9.628, 23.506], [9.305, 8.157, 22.121], [9.62, 3.664, 19.262], [3.682, 2.742, 16.555], [0.512, 1.165, 20.171], [0.556, 8.472, 23.942], [4.037, 6.932, 20.31], [5.107, 6.019, 16.178], [0.56, 2.499, 18.471], [7.547, 1.792, 22.404], [5.804, 9.625, 23.505], [9.424, 6.101, 17.847], [2.239, 8.487, 16.093], [5.799, 0.383, 21.923], [7.542, 5.668, 23.882], [7.551, 7.042, 22.409], [4.048, 0.416, 23.878], [2.292, 2.904, 22.125], [9.3, 0.382, 21.918], [2.288, 5.631, 21.927], [4.268, 9.653, 20.007], [6.929, 3.04, 13.225], [7.523, 6.801, 20.28], [5.166, 4.625, 17.722], [0.545, 5.664, 23.887], [2.303, 9.625, 23.51], [7.213, 9.788, 19.164], [9.294, 2.91, 22.116], [10.006, 7.561, 15.704], [7.21, 5.033, 12.3], [0.426, 2.728, 16.521], [0.31, 0.14, 15.325], [2.166, 1.627, 15.526], [6.992, 5.99, 15.76], [2.528, 3.045, 14.016], [2.862, 0.17, 11.925], [7.453, 8.649, 16.741], [3.932, 5.187, 14.766], [7.296, 4.453, 19.458], [8.155, 1.506, 12.798], [3.032, 4.831, 12.189], [6.66, 7.081, 12.974], [9.002, 5.33, 15.766], [5.646, 2.121, 15.215], [2.617, 6.59, 18.136], [0.759, 8.72, 14.525], [0.607, 7.668, 17.754]]}, "structure_after_r2SCAN": {"cell_angstrom": [10.5, 10.5, 29.0], "elements": "Si O Si O O O O O O Si O O Si O O O Si O O O Si O O O Si O O O O O Si O Si Si Si Si Si Si O O O O O Si Si O O O Si O O Si O Si Si O O Si O Si O O O O Si O O O O O Si O O O O Hf O O O O Hf O O Hf O Hf Hf O O O O O Hf O Hf O Hf O Hf Hf Hf O Hf O Hf O Hf O Hf O O Hf O O Hf O Hf O O O O O O Hf Hf Hf Hf O O O O Hf O O O O O O O O O Hf O O O Gd O O Gd O O O Ba O O Gd O O Gd Ba O Gd Gd", "tags": "1101011001111011100000001111101011110001110010010010100110011011100100011222211212221212111121121112121222112221121122111211122112222222111122121111111111111111111", "positions_angstrom": [[2.506, 4.241, 13.503], [7.723, 2.363, 16.259], [9.562, 9.841, 6.345], [0.161, 6.778, 11.827], [8.583, 8.67, 5.737], [9.553, 2.703, 9.621], [0.317, 1.412, 11.478], [3.155, 3.699, 7.9], [9.185, 4.072, 5.64], [5.717, 7.819, 11.971], [1.491, -0.071, 9.59], [0.457, 9.281, 11.695], [7.552, 8.453, 9.565], [2.905, 9.26, 7.633], [3.627, 9.007, 10.071], [7.218, 2.162, 10.288], [2.31, 9.075, 9.138], [1.441, 1.63, 7.336], [7.373, 2.01, 5.82], [2.531, 6.176, 7.35], [7.741, 3.559, 6.271], [5.068, 5.57, 7.63], [2.299, 7.861, 5.41], [6.284, 1.317, 8.091], [1.275, 0.135, 11.181], [1.599, 2.876, 9.669], [9.099, 8.158, 10.052], [4.382, 6.885, 11.846], [4.536, 7.304, 15.221], [8.574, 0.166, 7.362], [3.572, 8.59, 15.573], [7.752, 3.458, 7.927], [4.134, 10.098, 11.162], [8.075, 3.416, 9.528], [4.027, 5.432, 11.15], [6.393, 0.924, 9.645], [7.122, 0.737, 6.835], [2.515, 6.272, 5.733], [0.587, 4.054, 7.356], [4.975, 0.768, 10.407], [3.364, 9.887, 14.638], [3.378, 5.73, 9.686], [2.121, 0.061, 5.432], [1.067, 1.28, 5.767], [-0.019, 5.294, 12.591], [4.037, 5.784, 5.256], [10.129, 0.573, 5.433], [1.232, 7.9, 9.564], [3.575, 5.255, 8.184], [0.416, 9.106, 6.857], [0.184, 4.084, 11.555], [7.108, 8.424, 6.436], [1.134, 5.217, 13.761], [5.492, 5.781, 6.07], [1.964, 9.177, 6.307], [6.476, 7.709, 10.49], [4.183, 9.023, 17.054], [1.657, 3.068, 8.072], [7.347, 8.009, 7.996], [0.308, 2.83, 10.607], [8.032, 4.689, 10.443], [6.373, 9.893, 6.277], [5.159, 9.366, 12.168], [5.303, 4.518, 11.073], [0.064, 7.966, 10.708], [0.985, 2.749, 5.058], [1.237, 5.369, 5.184], [7.284, 10.062, 9.822], [6.233, 7.219, 5.804], [6.572, 4.59, 5.744], [0.334, 4.105, 5.755], [9.059, 5.229, 13.278], [9.441, 2.327, 14.091], [2.006, 7.297, 21.64], [0.243, 2.363, 23.455], [3.755, 6.183, 21.927], [5.501, 4.777, 21.441], [2.023, 0.59, 17.765], [3.718, 0.832, 19.766], [7.259, -0.444, 23.392], [5.486, -0.407, 19.29], [3.751, 2.367, 23.454], [0.25, -0.446, 23.398], [3.749, 0.932, 21.929], [3.908, 3.642, 19.546], [0.255, 6.18, 21.934], [5.484, 4.931, 19.178], [7.247, 2.366, 23.451], [5.564, 1.147, 17.904], [5.298, 6.379, 17.693], [7.272, 0.724, 19.838], [8.959, 0.463, 17.632], [8.998, 3.516, 23.028], [9.503, 8.152, 18.391], [3.72, 2.224, 18.07], [1.994, -0.48, 21.444], [8.773, 9.644, 19.239], [1.719, 8.203, 18.57], [7.454, 1.995, 18.199], [1.997, 3.515, 23.029], [2.157, -0.584, 19.368], [5.499, 2.048, 21.634], [9.141, 0.908, 15.467], [3.748, 4.807, 23.395], [0.245, 0.93, 21.926], [3.762, 7.615, 23.455], [8.837, 4.827, 19.253], [0.254, 5.628, 19.659], [5.5, 3.517, 23.023], [7.255, 7.616, 23.453], [5.506, 7.3, 21.632], [3.574, 7.422, 18.218], [7.728, 0.193, 14.245], [8.998, 4.776, 21.448], [2.156, 4.77, 19.364], [1.718, 3.063, 18.502], [9.008, 8.768, 23.024], [9.009, 7.298, 21.64], [9.326, 2.855, 18.892], [3.434, 2.16, 16.156], [0.232, 0.326, 19.734], [0.26, 7.613, 23.461], [3.75, 6.123, 19.844], [4.895, 5.334, 15.902], [0.313, 1.729, 18.165], [7.25, 0.932, 21.922], [5.508, 8.765, 23.024], [9.178, 5.203, 17.324], [2.067, 7.923, 15.796], [5.503, -0.477, 21.441], [7.246, 4.808, 23.4], [7.255, 6.183, 21.928], [3.752, -0.444, 23.397], [1.996, 2.044, 21.643], [9.004, -0.477, 21.437], [1.992, 4.772, 21.445], [3.968, 8.803, 19.63], [6.921, 2.981, 13.202], [7.257, 5.997, 19.814], [5.022, 3.867, 17.331], [0.249, 4.805, 23.405], [2.007, 8.766, 23.029], [6.952, 9.017, 18.592], [8.997, 2.05, 21.635], [9.778, 7.255, 15.341], [6.943, 5.022, 12.398], [0.17, 2.106, 16.258], [0.112, -0.312, 14.814], [1.912, 1.169, 15.062], [6.69, 5.178, 15.169], [2.157, 2.689, 13.541], [2.762, 0.206, 11.852], [7.268, 7.866, 15.868], [3.71, 4.616, 14.513], [7.026, 3.644, 19.127], [8.22, 1.523, 12.549], [2.841, 4.757, 11.999], [6.738, 7.29, 13.054], [8.706, 4.194, 15.325], [5.476, 1.649, 14.862], [2.414, 5.772, 17.652], [0.652, 8.205, 14.144], [0.342, 6.883, 17.272]]}, "run_times": ["melt and quench of 2 cells with the learned potential PET-MAD, 64 runs (163 atoms): 2,073 to 5,103 s each on 4 vCPUs (AMD EPYC, Intel Xeon).", "r²SCAN relaxation in VASP, 128 runs (163 atoms): 1,079 to 4,768 s each on 16 vCPUs (AMD EPYC, Intel Xeon).", "HSE06 single point in VASP, 4 runs (163 atoms): 1,829 to 2,457 s each on 16 vCPUs (AMD EPYC, Intel Xeon)."]}